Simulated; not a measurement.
{"formula": "K2CuP2O7", "space_group": "Pnma", "property": "Bader charges", "method": {"name": "r²SCAN+U (U = 3 eV on Cu), with Bader's analysis of the density", "program": "our DFT code", "known_error": "In our tests on over 100 crystals, our DFT code's and VASP's mean charges of an element differed by 0.01 e in the median, and by about 0.3 e at most, in perchlorates, where our DFT code's match a calculation with all the electrons."}, "notes": ["Sites are numbered by element in the order of the structure's list, and are given only where an element's atoms differ by 0.05 e or more.", "A Bader charge is not an oxidation state: in a salt it's usually smaller, and in an alloy it also counts how the atoms share the space.", "Our own script averages the atoms' charges, and gives any maximum of the density on a bond between two like atoms of a non-metal or metalloid to those atoms.", "The remaining notes are on the crystal's structure and ground state.", "In our tests on ten oxides and oxychlorides of divalent Cu, the gap in r²SCAN with a U missed measured ones by 0.4 eV on average, and was from 1.0 too narrow to 0.4 too wide.", "r²SCAN+U can choose the wrong magnetic order, or give one to a crystal that really has none."], "values": {"mean_charges_e": {"K": 0.88, "Cu": 1.3, "P": 3.85, "O": -1.54}, "charges_of_unlike_sites_e": {"O1": -1.61, "O2": -1.56, "O3": -1.57, "O4": -1.5, "O5": -1.51}, "mean_basin_volumes_Å3": {"K": 19.0, "Cu": 11.2, "P": 2.9, "O": 16.6}}, "structure": {"cell": {"a": 14.243, "b": 5.279, "c": 9.507}, "sites": [["K", "4c", 0.0885, 0.25, 0.1296], ["K", "4c", 0.2955, 0.25, 0.8684], ["Cu", "4c", 0.329, 0.25, 0.2423], ["P", "4c", 0.0538, 0.25, 0.7707], ["P", "4c", 0.193, 0.25, 0.5599], ["O", "4c", 0.0832, 0.25, 0.6049], ["O", "4c", 0.1963, 0.25, 0.4018], ["O", "4c", 0.4492, 0.25, 0.7228], ["O", "8d", 0.0984, 0.0124, 0.8365], ["O", "8d", 0.2347, 0.0087, 0.625]], "relaxed_in": "r²SCAN+U (U = 3 eV on Cu)", "starting_structure": "a calculated one from the Materials Project"}, "ground_state": {"method": "r²SCAN+U", "program": "our DFT code", "energy_above_hull_meV_per_atom": 0, "magnetic_order": "antiferromagnetic"}, "notes_on_the_results": {"notes": ["The basins leave out 4% of the cell, where the density is under 0.001 electrons per bohr³."]}, "run_times": {"this_property": ["Our DFT code, r²SCAN+U single point with Bader charges (96 atoms, 36 k-points, spin-polarised): 4.1 min on 16 vCPUs (AMD EPYC)."]}}